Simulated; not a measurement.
{"formula": "VFeIrZn", "space_group": "F-43m", "property": "magnetic ground state among collinear orders", "method": {"name": "r²SCAN", "program": "dft", "known_error": "On metals of V to Ni other than oxides and halides in our tests, it told rightly whether a magnet has a net moment or is an antiferromagnet in 82 of 96, made strong magnets' net moments 14% too large on average, and gave moments to 13 of 22 that have no magnetic order. Its competing phases and elements may have used any of our builds. Put on one zero, their energies agreed within 0.13 meV per atom in nine of ten, but about one magnetic run in fifty ended in another state."}, "notes": ["The moments are spins alone, and a site's is that within a sphere whose radius is about 0.4 of its atom's shortest bond.", "The values with spin–orbit coupling rest on a further run, with no atom moved and the spins started along c. All the others leave it out.", "r²SCAN puts the magnetic metals Cr, Fe and Co too low in energy beside many of their compounds, so one that has been made can seem unstable, most of all where that element is among its competing phases.", "Plain r²SCAN's moments in the antiferromagnetic metals that we tested were about right where the measured ones are large, but 1 to 2 μB too high where those are about 2 μB or less. Plain r²SCAN also gives moments, small or large, to many metals that have no magnetic order."], "caution": "Some of these results are doubtful; see the notes after them.", "values": {"magnetic_order": "antiferromagnetic", "kind_of_order_is_decided_in_this_method": true, "net_moment_μB_per_formula_unit": 0.0, "site_moments_μB": {"Fe": [2.64, -2.64], "Ir": [0.19, -0.19]}, "with_spin_orbit": {"sizes_of_spin_moments_μB": {"Fe": 2.64, "Ir": 0.18}}, "without_it_on_the_same_k_points": {"sizes_of_spin_moments_μB": {"Fe": 2.63, "Ir": 0.19}}, "list_of_orders": [{"order": "the ground state's order (spins opposed in 2/3 of the Fe–Fe pairs at 4.20 Å)", "energy_meV_per_magnetic_atom": -103}, {"order": "spins opposed in 3/4 of the Fe–V pairs at 2.57 Å and half of the Fe–Fe pairs at 4.20 Å (0.3 μB on V)", "energy_meV_per_magnetic_atom": -56}, {"order": "Fe opposed to V (spins opposed in all of the Fe–V pairs at 2.57 Å and none of the Fe–Fe pairs at 4.20 Å) (0.9 μB on V)", "energy_meV_per_magnetic_atom": 0}]}, "structure": {"cell": {"a": 5.93}, "sites": [["V", "4a", 0, 0, 0], ["Fe", "4c", 0.25, 0.25, 0.25], ["Ir", "4d", 0.75, 0.75, 0.75], ["Zn", "4b", 0.5, 0.5, 0.5]], "relaxed_in": "r²SCAN", "starting_structure": "a calculated one from the Open Quantum Materials Database"}, "ground_state": {"method": "r²SCAN", "program": "dft", "energy_above_hull_meV_per_atom": 77}, "notes_on_the_results": {"notes": ["By their coarse meshes of k-points, the list's energies can be several meV off.", "Spins are opposed in 2/3 of the Fe–Fe pairs at 4.19 Å and in none at 5.93 Å. The spins form alternating (100) layers, 3.0 Å apart.", "This is the lowest state found from seven collinear starts. The list's distances and energies, per Fe, are from rougher runs with fewer k-points, on the structure relaxed from parallel spins. With the two compared states relaxed and with the full k-points, this state lies 99 meV per Fe below the state that parallel spins led to. Some spins of a parallel start turned over by themselves, so there is no relaxed parallel state to compare with. The list leaves out the state without moments, which lies at +162."]}}